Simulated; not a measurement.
{"formula": "SrMg3Pt", "space_group": "P2_1/m", "property": "plasma frequency and Fermi velocity", "method": {"name": "r²SCAN", "program": "The DFT code and BoltzTraP2 26.3.1", "known_error": "In our tests on 28 metals, its plasma frequencies missed the measured ones by 13% in the median and were mostly too high, most of all in the magnets Fe and FeSn, at 1.7 and 2.6 times the measured."}, "notes": ["BoltzTraP2 interpolated the bands from 4736 irreducible k-points. The sums over the Fermi surface are at 300 K, without spin–orbit coupling. The plasma frequency is Drude's, unscreened. All electrons are taken to have one mean free path λ, which isn't calculated. Correlations that make electrons heavier are left out."], "values": {"plasma_frequency_eV": 4.15, "rms_fermi_velocity_1e5_m_per_s": 6.11, "resistivity_times_mean_free_path_1e-16_ohm_m2": 18.8, "lowest_plasma_frequency_eV": 3.54, "highest_plasma_frequency_eV": 4.99, "resistivity_times_mean_free_path_along_best_axis_1e-16_ohm_m2": 14.0, "resistivity_times_mean_free_path_along_worst_axis_1e-16_ohm_m2": 24.1}, "structure": {"cell": {"a": 5.897, "b": 6.168, "c": 7.35, "beta": 112.53}, "sites": [["Sr", "2e", 0.0762, 0.25, 0.3789], ["Mg", "2e", 0.0408, 0.25, 0.876], ["Mg", "4f", 0.4714, 0.504, 0.209], ["Pt", "2e", 0.6581, 0.25, 0.5366]], "relaxed_in": "r²SCAN", "starting_structure": "a calculated one from the Alexandria database"}, "ground_state": {"method": "r²SCAN", "program": "dft", "energy_above_hull_meV_per_atom": 83, "magnetic_order": "none"}, "notes_on_the_results": {"notes": ["The plasma frequency is 4.99 eV normal to the ab plane, 3.78 along b and 3.54 along a, with a root mean square of 4.15. On their own k-mesh, these sums have 0.44 states per eV and atom at the Fermi level.", "The resistivity times λ is 14.0 × 10⁻¹⁶ Ω m² at 2° from the normal to the ab plane, 21.5 along b and 24.1 at 2° from a, with a harmonic mean of 18.8."]}, "run_times": {"this_property": ["r²SCAN single point with band energies, 11 runs (10 atoms, 192 k-points): from 10 s (bands at 108 k-points) to 39 s (bands at 1,744 k-points) on 16 vCPUs, summing to 4.0 min.", "BoltzTraP2, band interpolation and Boltzmann transport, 4 runs (10 atoms, 6 bands): from 6 s (108 irreducible k-points) to 19 s (1,744 irreducible k-points) on 4 vCPUs (AMD EPYC), summing to 38 s.", "BoltzTraP2, band interpolation and Boltzmann transport (10 atoms, 6 bands, 4,736 irreducible k-points): 56 s on 32 vCPUs (Intel Xeon).", "Together these used 96 vCPU-minutes."]}}